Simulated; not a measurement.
{"material": "amorphous Si₅₈Al₄₂ oxide", "family": "silicate glasses and oxynitrides", "design": {"base": "Si", "second": "Al", "second_percent": 42, "third": null, "third_percent": 0, "fourth": null, "fourth_percent": 0, "nitrogen": 0}, "nominal_atomic_percent": {"Al": 15.05, "O": 64.16, "Si": 20.79}, "method": "One cell of this glass, which learned potentials quenched from the melt and DFT then relaxed. One cell's values scatter about the glass's. Springs kept the hot anions from pairing. So fast a quench leaves more disorder than a real glass has, and the composition may really crystallise or unmix. VASP then calculated the cells in r²SCAN+rVV10 at one k-point, without spin. A cell counts as relaxed if no force is over 0.15 eV/Å. A learned potential proposes how the ions follow a strain or a field, and directions in which it slides are pinned. That can leave one cell's modulus a fifth too high. The moduli are Voigt's averages, an upper bound. Neighbours are counted within 1.32 times the cation's usual distance to its three nearest anions, and their means are over the cations. The mean bond length averages each kind of bond's median. The formation energy is from the elements' crystals and molecules, whose runs had their own cutoff and k-meshes, with no correction. The electrons' responses are plain r²SCAN's. The spectrum is of independent electrons on a finer mesh, with the empty bands raised by HSE06's shift. Tauc's line is fitted where α is 30,000 to 200,000 per cm, and no gap is given where it ends well below the cells' lowest transitions. The index is at 633 nm, from ε∞ in a finite field, with that spectrum's dispersion.", "check_against_measurements": {"summary": "Against measurements on dense films and bulk glasses of oxides and oxynitrides, this method's mean error, and its root-mean-square error in a change, were: density 1% low and 5% (45 cases); Young's modulus 18% low and 21% (29 cases); index 1% high and 3% (34 cases); dielectric constant κ 3% low and 37% (76 cases); Tauc gap 13% low and 23% (31 cases, and 1 with no value). Over amorphous materials of all sorts, they were 1% high and 2% for 50 bond lengths, and 1% high and 13% for 53 coordination numbers. No formation energy or thermal conductivity was compared.", "properties": {"density": {"bar": "met", "least_change_taken_as_resolved": "12%"}, "Young's modulus": {"bar": "missed, with an error in a change of 21% (23% among films), against a bar of 11% and 64% for predicting no change", "least_change_taken_as_resolved": "26%"}, "refractive index": {"bar": "missed, with an error in a change of 4.1% among films, against a bar of 3.5% and 19% for predicting no change", "least_change_taken_as_resolved": "7%"}, "dielectric constant κ": {"bar": "missed, with an error in a change of 37% (45% among films), against a bar of 15% and 90% for predicting no change", "least_change_taken_as_resolved": "57%"}, "Tauc gap": {"bar": "missed, with an error in a change of 23%, against a bar of 9% and 39% for predicting no change", "least_change_taken_as_resolved": "26%"}, "mean bond length": {"bar": "missed, with an error in a change of 2.7% among films, against a bar of 2% and 22% for predicting no change", "least_change_taken_as_resolved": "4%"}, "mean coordination number": {"bar": "missed, with an error in a change of 13% (15% among films), against a bar of 10% and 69% for predicting no change", "least_change_taken_as_resolved": "17%"}}}, "atoms_in_the_cell": {"Al": 16, "O": 66, "Si": 21}, "density_g_per_cm3": 2.307, "youngs_modulus_gpa": 74.403, "mean_coordination": 4.054, "mean_bond_length_angstrom": 1.688, "formation_energy_ev_per_atom": -3.024, "static_dielectric_constant": 4.422, "refractive_index": 1.493, "tauc_gap_ev": 6.641, "bulk_modulus_gpa": 47.953, "shear_modulus_gpa": 29.967, "electronic_dielectric_constant": 2.203, "hse06_gap_between_levels_at_gamma_ev": 5.949, "failures": [], "structure_from_the_learned_potential": {"cubic_cell_side_angstrom": 11.442, "positions_angstrom": {"Al": [[9.263, 9.82, 6.058], [4.057, 1.908, 8.557], [5.816, 4.574, 3.941], [10.939, 5.574, 4.96], [7.775, 1.816, 4.504], [8.217, 3.961, 5.879], [2.452, 8.85, 1.9], [5.33, 7.446, 4.697], [1.756, 5.497, 1.381], [10.686, 10.169, 3.877], [8.843, 4.22, 3.021], [4.781, 4.462, 1.131], [7.172, 10.136, 4.449], [5.188, 7.145, 8.553], [6.737, 6.493, 2.147], [8.13, 6.929, 9.538]], "O": [[2.102, 4.452, 2.702], [2.811, 4.336, 6.928], [10.194, 0.293, 10.501], [8.945, 9.813, 4.276], [11.189, 8.681, 7.959], [1.135, 2.246, 6.709], [8.613, 2.19, 6.11], [10.147, 7.769, 1.213], [6.929, 3.092, 9.384], [9.45, 11.29, 6.889], [7.31, 9.691, 6.221], [5.706, 9.185, 4.008], [0.719, 11.116, 7.411], [9.026, 8.16, 6.786], [4.159, 0.672, 0.588], [6.943, 7.727, 8.301], [4.424, 8.501, 7.808], [8.144, 7.908, 10.89], [7.66, 0.766, 10.762], [10.947, 6.468, 6.433], [10.966, 6.504, 3.477], [2.976, 0.798, 7.89], [3.35, 2.52, 10.057], [4.985, 4.81, 5.462], [5.244, 5.294, 8.059], [0.151, 9.097, 2.894], [2.743, 1.843, 2.348], [3.358, 5.497, 0.563], [3.978, 10.13, 5.662], [0.66, 4.346, 5.23], [2.825, 2.919, 4.749], [9.62, 4.413, 1.502], [8.773, 10.039, 0.664], [3.878, 7.467, 5.577], [5.279, 3.07, 0.298], [6.988, 3.388, 4.688], [0.722, 1.526, 9.21], [7.118, 5.572, 9.77], [9.314, 4.758, 4.723], [7.67, 7.921, 2.007], [10.792, 0.388, 3.47], [1.972, 8.863, 6.721], [7.383, 0.862, 8.106], [4.94, 2.896, 7.434], [7.251, 4.88, 2.688], [6.725, 7.174, 5.719], [4.223, 11.315, 3.184], [11.267, 2.484, 1.85], [11.062, 9.673, 5.584], [1.343, 7.266, 1.698], [4.572, 3.8, 2.817], [9.655, 6.656, 8.803], [5.326, 1.16, 9.739], [4.53, 7.044, 10.101], [9.696, 1.985, 8.507], [5.642, 6.047, 0.822], [9.065, 2.426, 3.393], [9.172, 0.959, 1.404], [0.55, 4.749, 0.449], [3.749, 8.135, 0.93], [2.274, 10.587, 1.557], [7.004, 0.365, 4.249], [7.69, 4.618, 7.341], [3.144, 8.903, 3.48], [10.486, 2.912, 10.816], [5.511, 6.35, 3.407]], "Si": [[0.594, 9.612, 6.926], [3.557, 8.751, 6.484], [4.441, 1.9, 11.046], [3.272, 0.346, 1.92], [4.44, 4.324, 6.861], [6.763, 4.521, 8.642], [7.36, 8.153, 6.775], [1.805, 3.493, 5.907], [4.182, 9.959, 4.056], [10.179, 1.508, 2.528], [10.677, 1.691, 9.786], [11.273, 7.606, 2.365], [8.824, 1.188, 7.411], [8.692, 8.412, 0.839], [1.411, 1.072, 7.803], [10.857, 3.682, 0.768], [10.327, 7.361, 7.564], [6.928, 1.482, 9.519], [8.946, 0.092, 0.082], [2.983, 3.22, 3.177], [4.294, 6.861, 0.19]]}}, "structure_relaxed_by_dft": {"cubic_cell_side_angstrom": 11.434, "positions_angstrom": {"Al": [[9.248, 9.809, 6.047], [4.058, 1.898, 8.554], [5.81, 4.571, 3.941], [10.931, 5.572, 4.95], [7.766, 1.813, 4.496], [8.214, 3.957, 5.873], [2.456, 8.844, 1.881], [5.321, 7.427, 4.699], [1.757, 5.507, 1.381], [10.675, 10.167, 3.879], [8.834, 4.221, 3.019], [4.785, 4.462, 1.137], [7.166, 10.119, 4.432], [5.189, 7.14, 8.547], [6.736, 6.49, 2.148], [8.122, 6.921, 9.539]], "O": [[2.094, 4.453, 2.698], [2.808, 4.346, 6.918], [10.188, 0.29, 10.49], [8.937, 9.795, 4.264], [11.178, 8.678, 7.963], [1.148, 2.244, 6.71], [8.602, 2.186, 6.102], [10.144, 7.764, 1.207], [6.925, 3.09, 9.385], [9.43, 11.27, 6.888], [7.299, 9.677, 6.205], [5.697, 9.164, 4.008], [0.706, 11.116, 7.402], [9.018, 8.158, 6.786], [4.165, 0.663, 0.585], [6.941, 7.71, 8.298], [4.43, 8.499, 7.802], [8.132, 7.902, 10.89], [7.654, 0.766, 10.76], [10.94, 6.475, 6.418], [10.975, 6.491, 3.463], [2.977, 0.78, 7.901], [3.351, 2.523, 10.048], [4.992, 4.818, 5.463], [5.248, 5.293, 8.053], [0.146, 9.096, 2.898], [2.744, 1.844, 2.34], [3.364, 5.495, 0.577], [3.971, 10.123, 5.65], [0.65, 4.338, 5.226], [2.822, 2.913, 4.746], [9.609, 4.415, 1.501], [8.771, 10.034, 0.666], [3.869, 7.46, 5.578], [5.279, 3.069, 0.305], [6.982, 3.387, 4.684], [0.729, 1.527, 9.213], [7.11, 5.567, 9.776], [9.305, 4.763, 4.717], [7.671, 7.919, 2.021], [10.784, 0.4, 3.487], [1.969, 8.865, 6.722], [7.372, 0.867, 8.096], [4.929, 2.894, 7.433], [7.24, 4.874, 2.682], [6.722, 7.158, 5.714], [4.224, 11.301, 3.17], [11.265, 2.496, 1.857], [11.049, 9.664, 5.581], [1.346, 7.273, 1.683], [4.565, 3.803, 2.82], [9.644, 6.649, 8.801], [5.322, 1.157, 9.733], [4.524, 7.021, 10.088], [9.692, 1.983, 8.498], [5.65, 6.045, 0.819], [9.054, 2.433, 3.393], [9.177, 0.964, 1.405], [0.554, 4.755, 0.446], [3.766, 8.135, 0.935], [2.262, 10.58, 1.546], [7.009, 0.355, 4.231], [7.691, 4.612, 7.338], [3.128, 8.895, 3.471], [10.471, 2.913, 10.811], [5.5, 6.345, 3.4]], "Si": [[0.587, 9.61, 6.925], [3.552, 8.751, 6.483], [4.441, 1.898, 11.041], [3.269, 0.344, 1.911], [4.438, 4.326, 6.858], [6.763, 4.518, 8.642], [7.351, 8.143, 6.773], [1.803, 3.495, 5.903], [4.177, 9.944, 4.044], [10.174, 1.519, 2.536], [10.672, 1.693, 9.78], [11.272, 7.607, 2.359], [8.816, 1.186, 7.404], [8.689, 8.41, 0.843], [1.413, 1.069, 7.805], [10.849, 3.689, 0.766], [10.319, 7.355, 7.561], [6.924, 1.479, 9.515], [8.944, 0.094, 0.086], [2.978, 3.221, 3.173], [4.299, 6.856, 0.189]]}}, "run_times": ["melt and quench on the learned potential PET-MAD-S 1.6 (with VASP's single points, to correct its pressure), 6 runs (98 to 103 atoms): 3,547 to 4,062 s each on 4 vCPUs (Intel Xeon).", "r²SCAN+rVV10 relaxation in VASP, 6 runs (98 to 103 atoms): 172 to 401 s each on 16 vCPUs (AMD EPYC, Intel Xeon).", "r²SCAN response to a field in VASP, 4 runs (98 to 103 atoms): 856 to 1,540 s each on 16 vCPUs (AMD EPYC).", "r²SCAN+rVV10 force constants in VASP, 4 runs (98 to 103 atoms): 443 to 659 s each on 16 vCPUs (AMD EPYC).", "r²SCAN+rVV10 elastic constants in VASP, 6 runs (98 to 103 atoms): 462 to 969 s each on 16 vCPUs (AMD EPYC, Intel Xeon).", "HSE06 levels in VASP, 4 runs (98 to 103 atoms): 60 to 290 s each on 16 vCPUs (AMD EPYC, Intel Xeon).", "r²SCAN optical spectrum in VASP, 4 runs (98 to 103 atoms): 376 to 1,149 s each on 16 vCPUs (AMD EPYC, Intel Xeon).", "r²SCAN response to a field in VASP (again, by damped steps, as the Born charges had missed their sum rule), 2 runs (98 to 103 atoms): 1,344 to 1,380 s each on 16 vCPUs (AMD EPYC, Intel Xeon)."]}